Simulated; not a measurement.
{"formula": "ZrPdCu", "space_group": "I4mm", "property": "relaxed structure and formation energy", "method": {"name": "r²SCAN", "program": "dft", "known_error": "On alloys and other crystals with few anions or none in our tests, it missed measured formation enthalpies by 0.05 eV per atom and volumes by 1.5% on average. Its competing phases and elements may have used one too. Put on one zero, their energies agreed within 0.13 meV per atom in nine of ten, but about one magnetic run in fifty ended in another state."}, "notes": ["A learned potential took the relaxation's first steps, and DFT finished it. No distortion of lower symmetry was looked for, except any that an order of spins or orbitals brings, so the crystal may be unstable against one.", "The hull is built from a list of measured and predicted phases of these elements, in the same method. Most of those were relaxed by a learned potential and then loosely by DFT, which in a few left the potential's cell as it was.", "In our tests the cohesive energies of 22 transition metals missed by 0.4 eV per atom on average, and a compound carries its elements' errors in proportion.", "The states at the Fermi level are averaged over about 0.1 eV.", "The formation energy is relative to ω-Zr (lower in r²SCAN than its usual form), fcc Pd (ferromagnetic in r²SCAN, unlike the real metal; the moments lower that metal by about 10 meV per Pd atom) and fcc Cu.", "Our list of phases has no other structure of this formula, so none was compared."], "values": {"formation_energy_eV_per_atom": -0.506, "energy_above_hull_meV_per_atom": 5, "cohesive_energy_eV_per_atom": 5.07, "band_gap_eV": 0.0, "states_at_fermi_level_per_eV_per_atom": 0.45, "unenhanced_sommerfeld_coefficient_mJ_per_K2_per_mol_of_atoms": 1.05, "density_g_per_cm3": 8.87, "volume_Å3_per_atom": 16.3, "magnetic_order": "none", "dimensions_of_bonding": 3, "is_polar": true, "nearest_neighbours_Å": {"Pd–Cu": 2.78, "Zr–Cu": 2.78}, "neighbours": {"Zr": "5 Cu (1 at 2.78 and 4 at 2.80 Å), 5 Pd at 2.79 Å and 4 Zr at 3.42 Å", "Pd": "5 Cu (4 at 2.78 and 1 at 2.81 Å) and 5 Zr at 2.79 Å", "Cu": "5 Pd (4 at 2.78 and 1 at 2.81 Å) and 5 Zr (1 at 2.78 and 4 at 2.80 Å)"}, "shortest_distances_of_other_pairs_Å": {"Pd–Pd": 3.42, "Cu–Cu": 3.42}, "lowest_mixture_of_other_formulas": [{"formula": "ZrPd", "space_group": "Cmcm", "share_of_atoms": 0.5, "formation_energy_eV_per_atom": -0.68, "structure_is_from": "the Materials Project"}, {"formula": "ZrPdCu4", "space_group": "F-43m", "share_of_atoms": 0.5, "formation_energy_eV_per_atom": -0.342, "structure_is_from": "OQMD"}], "energy_above_that_mixture_meV_per_atom": 5}, "structure": {"cell": {"a": 3.416, "c": 8.382}, "sites": [["Zr", "2a", 0, 0, 0], ["Pd", "2a", 0, 0, 0.3325], ["Cu", "2a", 0, 0, 0.6681]], "relaxed_in": "r²SCAN", "before_relaxation": {"source": "a calculated one from the Open Quantum Materials Database", "space_group": "I4mm", "cell": {"a": 3.439, "c": 8.438}, "sites": [["Zr", "2a", 0, 0, 0], ["Pd", "2a", 0, 0, 0.3332], ["Cu", "2a", 0, 0, 0.668]]}}, "notes_on_the_results": {"notes": ["The relaxed crystal is itself among the listed phases, one from OQMD.", "No lower state came from starting with parallel or opposed spins."]}, "run_times": {"relaxation_and_ground_state": ["The learned potential PET-MAD, first guess at the structure, which DFT may not use (3 atoms): 13 s on 4 vCPUs (AMD EPYC).", "r²SCAN single point, 8 runs: from 6 s (3 atoms, 600 k-points, light settings) to 22 s (6 atoms, 300 k-points, spin-polarised, light settings) on 4 vCPUs (AMD EPYC), summing to 92 s.", "r²SCAN relaxation (3 atoms, 864 k-points, 6 steps): 11 s on 4 vCPUs (AMD EPYC).", "r²SCAN relaxation (3 atoms, 4,608 k-points, 5 steps): 13 s on 16 vCPUs (AMD EPYC).", "r²SCAN single point with band energies (3 atoms, 864 k-points, bands at 351 k-points): 13 s on 4 vCPUs (AMD EPYC).", "Together these used 12 vCPU-minutes."]}}